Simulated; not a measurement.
{"formula": "La3BiO", "space_group": "Pm-3m", "property": "orbital make-up of the electronic states", "method": {"name": "r²SCAN+rVV10, with Löwdin's projections of the states", "program": "our DFT code", "known_error": "In our tests on 61 crystals, our DFT code and VASP agreed within 0.05 eV on a centre and 1 point on a share nine times in ten, but another choice of orbitals often changes a share by 10 to 60% of itself, and typically moves a centre by 0.1 eV, or by 0.3 for an early metal's d and 0.7 for a metal's p."}, "notes": ["Our DFT code projects the states on free atoms' orbitals, made orthogonal by Löwdin's method, and our own script averages over energy, so counts and shares are approximate.", "A shell's centre is the mean energy of the middle 80% of its filled states, over all its element's atoms, and its marks are the means around their 10% and 90% points. Its count includes its share of the bonds, so a formally empty shell has one too.", "What a shell has below the lowest energy that is counted, as in the 2s bands of N, O and F, is left out, so its count can be short.", "Energies are from the Fermi level, and states are counted down to −12 eV, or −17 for Bi 6s. A shell may have gaps between its marks, so its centre is a mean and needn't be a level. Weight in a distant band can pull a mark far out, and the centre too.", "Densities of states are of both spins, and are converged to about 5%, except beside narrow peaks and in dips. Those at the Fermi level are averaged over about 0.1 eV, so beside a steep edge they take in its tail.", "The rest of the states lies in shells that aren't named, such as most elements' outer s, or in no orbital, as between the atoms. Most metals' empty p shells aren't projected on, so their neighbours' counts and shares take in part of that weight.", "The d shell of La is wide enough to take in part of the neighbours' states, so its weight in the filled states and at the Fermi level can be too high.", "The f shell of La is empty in the free atom, so its count is mixed in from other states, and its weight in the filled states and at the Fermi level depends much on the projection.", "These states are calculated without spin–orbit coupling, which would split Bi 6p."], "values": {"filled_shells": {"La 5d": {"electrons_per_atom": 2.1, "centre_eV": -2.02, "lower_mark_eV": -6.2, "upper_mark_eV": -0.2}, "La 4f": {"electrons_per_atom": 0.2, "centre_eV": -1.94, "lower_mark_eV": -5.5, "upper_mark_eV": -0.1}, "Bi 6s": {"electrons_per_atom": 1.6, "centre_eV": -11.28, "lower_mark_eV": -11.4, "upper_mark_eV": -11.2}, "Bi 6p": {"electrons_per_atom": 3.5, "centre_eV": -3.0, "lower_mark_eV": -3.7, "upper_mark_eV": -2.2}, "O 2p": {"electrons_per_atom": 4.6, "centre_eV": -5.5, "lower_mark_eV": -6.3, "upper_mark_eV": -4.7}}, "states_at_the_fermi_level_per_eV_per_atom": 1.01, "mean_states_per_eV_per_atom_in_ranges_from_the_fermi_level": {"−1.5 to 0 eV": 0.53, "−0.3 to 0 eV": 0.9, "0 to 0.3 eV": 1.2, "0 to 1.5 eV": 1.09}, "shares_at_the_fermi_level_percent": {"La 5d": 75, "La 4f": 12, "Bi 6p": 4, "O 2p": 2, "the rest": 6}, "states_at_the_fermi_level_per_eV_per_atom_of_its_element": {"La 5d": 1.26, "La 4f": 0.21, "Bi 6s": 0.018, "Bi 6p": 0.21, "O 2p": 0.12}}, "structure": {"cell": {"a": 5.046}, "sites": [["La", "3c", 0, 0.5, 0.5], ["Bi", "1a", 0, 0, 0], ["O", "1b", 0.5, 0.5, 0.5]], "relaxed_in": "r²SCAN+rVV10", "starting_structure": "a calculated one from the Alexandria database"}, "ground_state": {"method": "r²SCAN+rVV10", "program": "our DFT code", "energy_above_hull_meV_per_atom": 98, "magnetic_order": "none"}, "repeats": [{"of": "the analysis of the shells", "report": ["Our own script projected VASP's r²SCAN+rVV10 states of our DFT code's structure on free atoms' orbitals, made orthogonal by Löwdin's method, so counts and shares are approximate.", "Filled states per atom, of the shells that this analysis covers, with their centre, and in brackets their mean energies around the 10% and the 90% mark: La 5d, 2.1 electrons at −2.02 eV (−6.26 to −0.17); La 4f, 0.2 electrons at −2.02 eV (−5.57 to −0.11); Bi 6s, 1.5 electrons at −11.30 eV (−11.46 to −11.21); Bi 6p, 3.4 electrons at −3.01 eV (−3.75 to −2.19); O 2p, 4.6 electrons at −5.51 eV (−6.33 to −4.71).", "Energies are from the Fermi level, and states are counted down to −12 eV, or −17 for Bi 6s. A shell may have gaps between its marks, and a little weight in a distant band can pull either one far out. The d shell of La is wide enough to take in part of its neighbours' states, so its count can be too high. The f shell of La is empty in the free atom, so what is counted in it is mixed in from other states, and depends much on the projection."]}, {"of": "the analysis of the Fermi level", "report": ["Our own script projected VASP's r²SCAN+rVV10 states of our DFT code's structure on free atoms' orbitals, made orthogonal by Löwdin's method, so counts and shares are approximate.", "States at the Fermi level, per eV and per atom of each element: La 5d 1.267, La 4f 0.219, Bi 6s 0.018, Bi 6p 0.205 and O 2p 0.114. So the states there are 75% La 5d, 13% La 4f, 4% Bi 6p, 2% O 2p and 6% in other orbitals. The d shell of La is wide enough to take in part of its neighbours' states, so its share can be too high. The f shell of La is empty in the free atom, so its share depends much on the projection.", "All the states, of both spins, per eV and atom: 1.020 at the Fermi level. Below it they average 0.902 over 0.3 eV and 0.530 over 1.5 eV, and above it 1.195 and 1.080.", "Within 1.5 eV of the Fermi level, and averaged over about 0.1 eV, that density is highest (1.50) at +0.60 eV, and stays above half of that from −0.33 to +0.78 eV. It is lowest (0.085) at the lower end of that range."]}], "notes_on_the_results": {"notes": ["Within 1.5 eV of the Fermi level the density of states, per eV and atom and averaged over about 0.1 eV, is highest (1.52) at +0.60 eV. It stays above half of that from −0.28 to +0.78 eV. Within 1.5 eV of the Fermi level it is lowest (0.085) at the lower end of that range."]}, "run_times": {"this_property": ["Our DFT code, r²SCAN+rVV10 single point with density of states (5 atoms, 7×7×7 k-mesh, 13×13×13 k-mesh for the density of states): 14 s on 4 vCPUs (AMD EPYC)."]}}